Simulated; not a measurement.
{"formula": "La2Mg16In", "space_group": "R3m", "property": "orbital make-up of the electronic states", "method": {"name": "r²SCAN, with Löwdin's projections of the states", "program": "our DFT code", "known_error": "In our tests on 61 crystals, our DFT code and VASP agreed within 0.05 eV on a centre and 1 point on a share nine times in ten, but another choice of orbitals often changes a share by 10 to 60% of itself, and typically moves a centre by 0.1 eV, or by 0.3 for an early metal's d and 0.7 for a metal's p."}, "notes": ["Our DFT code projects the states on free atoms' orbitals, made orthogonal by Löwdin's method, and our own script averages over energy, so counts and shares are approximate.", "A shell's centre is the mean energy of the middle 80% of its filled states, over all its element's atoms, and its marks are the means around their 10% and 90% points. Its count includes its share of the bonds, so a formally empty shell has one too.", "Energies are from the Fermi level, and states are counted down to −12 eV, or −17 for La 5d, In 5s and In 5p. A shell may have gaps between its marks, so its centre is a mean and needn't be a level. Weight in a distant band can pull a mark far out, and the centre too.", "Densities of states are of both spins, and are converged to about 5%, except beside narrow peaks and in dips. Those at the Fermi level are averaged over about 0.1 eV, so beside a steep edge they take in its tail.", "The d shell of La is wide enough to take in part of the neighbours' states, so its weight in the filled states and at the Fermi level can be too high.", "The f shell of La is empty in the free atom, so its count is mixed in from other states, and its weight in the filled states and at the Fermi level depends much on the projection.", "These states are calculated without spin–orbit coupling, which would split In 5p."], "caution": "Some of these results are doubtful; see the notes after them.", "values": {"filled_shells": {"La 5d": {"electrons_per_atom": 3.0, "centre_eV": -1.27, "lower_mark_eV": -3.4, "upper_mark_eV": -0.3}, "La 4f": {"electrons_per_atom": 0.1, "centre_eV": -0.84, "lower_mark_eV": -2.5, "upper_mark_eV": -0.1}, "In 5s": {"electrons_per_atom": 1.6, "centre_eV": -5.56, "lower_mark_eV": -7.2, "upper_mark_eV": -2.5}, "In 5p": {"electrons_per_atom": 3.6, "centre_eV": -2.24, "lower_mark_eV": -5.0, "upper_mark_eV": -0.6}}, "states_at_the_fermi_level_per_eV_per_atom": 0.29, "mean_states_per_eV_per_atom_in_ranges_from_the_fermi_level": {"−1.5 to 0 eV": 0.5, "−0.3 to 0 eV": 0.38, "0 to 0.3 eV": 0.3, "0 to 1.5 eV": 0.6}, "shares_at_the_fermi_level_percent": {"La 5d": 31, "In 5p": 5, "La 4f": 3, "the rest": 60}, "states_at_the_fermi_level_per_eV_per_atom_of_its_element": {"La 5d": 0.86, "La 4f": 0.082, "In 5s": 0.02, "In 5p": 0.28}}, "structure": {"cell": {"a": 10.306, "c": 15.23}, "sites": [["La", "3a", 0, 0, 0], ["La", "3a", 0, 0, 0.343], ["Mg", "3a", 0, 0, 0.5785], ["Mg", "9b", 0.1646, 0.8354, 0.1581], ["Mg", "9b", 0.1663, 0.8337, 0.5047], ["Mg", "9b", 0.1705, 0.8295, 0.8512], ["Mg", "18c", 0.0331, 0.3664, 0.338], ["In", "3a", 0, 0, 0.7735]], "relaxed_in": "r²SCAN", "starting_structure": "a calculated one from the Alexandria database"}, "ground_state": {"method": "r²SCAN", "program": "our DFT code", "energy_above_hull_meV_per_atom": 9, "magnetic_order": "none"}, "notes_on_the_results": {"notes": ["Within 1.5 eV of the Fermi level the density of states, per eV and atom and averaged over about 0.1 eV, is highest (1.91) at the upper end of that range. Within 1.5 eV of the Fermi level it is lowest (0.28) at +0.05 eV.", "The rest of the states lies in shells that aren't named, such as most elements' outer s, or in no orbital, as between the atoms. At the Fermi level it is so large that the named shells are a poor description. Most metals' empty p shells aren't projected on, so their neighbours' counts and shares take in part of that weight."]}, "run_times": {"this_property": ["Our DFT code, r²SCAN single point with density of states (19 atoms, 5×5×5 k-mesh, 9×9×9 k-mesh for the density of states): 73 s on 16 vCPUs (AMD EPYC)."]}}